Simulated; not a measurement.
{"material": "amorphous SiO₂/largely crystalline HfO₂ with an oxide layer of 50% Ag and 50% Y, at 10.9×10¹⁴ cations/cm²", "family": "thinner and thicker dipole layers between amorphous silica and largely crystalline hafnia", "design": {"dopant": "Ag", "codopant": "Y", "share": 50, "cations": 12}, "added_cations_1e14_per_cm2": {"Ag": 5.44, "Y": 5.44}, "method": "Learned potentials made this structure. NEP89 quenched the two films, and PET-MAD relaxed them, and then, with every mass set to 25 u, melted the middle of the stack at 5000 K, held it at 3200 K for 4.5 ps, cooled it to 1400 K in 9 ps and then to 100 K, and relaxed it. r²SCAN at 500 eV (PAW, Γ point, dipole correction) then relaxed it for up to 12 steps, towards 0.12 eV/Å. Atoms tagged 0 stayed where the potentials put them, and those tagged 2 moved as one body. The undoped stacks' and crystalline oxides' values were calculated beforehand in the DFT code, with the same PAW files. A threshold shift is the vacuum step of a blank, which is the same stack with a layer of HfO₂, less this stack's. The blank's layer has as many cations as this one. What HSE06 adds to the blank is taken from a blank with eight. No cell was tested for whether bonds still join the silica to the hafnia.", "check_against_measurements": "At this dose the method failed its check. With La, Al and Y, mean shifts from the blank were 0.37 V off, where predicting no shift gives 0.29, though the three came out in the measured order. From the stack with no layer, which wasn't the check's zero, they were 0.20 V off. The measured values were interpolated or scaled from other doses, and the other elements and quantities are unchecked at this one. No measured shift was compared for Ag. Measured with Y alone, in other stacks: −0.14 V for 0.1 nm of its oxide, and −0.22 V for 0.7 nm (Zheng et al., IEEE Transactions on Electron Devices, 2022).", "limits": "There is no silicon channel, gate metal or fixed charge, and the layer was put at the interface by hand. The potentials have no explicit long-range electrostatics. PET-MAD's energies favour large dipoles more than r²SCAN's do, so it probably exaggerates differences between layers. The slab's free faces can set its gap. The melt's height is fixed by an assumed volume for each oxide, which the added thickness mostly repeats.", "note": "This is one small glass. Its step scatters from glass to glass by 0.6 to 1.2 V, depending on the layer, so only the mean of many is a prediction. A state's shares are as the DFT code divides it among the atoms, and another division would give other shares.", "zero_of_the_shifts": "The blank only adds HfO₂ to HfO₂, which should shift nothing, yet its vacuum step lies 0.41 ± 0.05 V from that of the stack with no layer, for an unknown cause. So the zero of these shifts is unsure by about that much, and those from the blank were mostly more negative than the measured ones.", "threshold_shift_of_all_cells_V": {"mean": -1.019, "standard_error": 0.088, "cells": 117, "mean_from_the_stack_with_no_layer": -0.579}, "r2SCAN": {"vacuum_step_hafnia_less_silica_eV": -1.48, "slab_gap_eV": 2.377, "highest_filled_state_shares": {"O": 0.5, "Si": 0.02, "Hf": 0.0, "Ag": 0.47, "Y": 0.01}, "lowest_empty_state_shares": {"O": 0.46, "Si": 0.04, "Hf": 0.03, "Ag": 0.43, "Y": 0.04}, "threshold_shift_V": -0.496, "largest_force_left_eV_per_angstrom": 0.08, "dopants": {"Ag": {"effective_coordination_number": 3.24, "oxygen_bond_angstrom": 2.327, "share_of_its_oxygens_on_Si": 0.5, "share_of_its_oxygens_on_Hf": 0.4}, "Y": {"effective_coordination_number": 5.32, "oxygen_bond_angstrom": 2.244, "share_of_its_oxygens_on_Si": 0.23, "share_of_its_oxygens_on_Hf": 0.68}}, "Si_O_Si_bridges": 44, "oxygens_on_one_Si": 8, "O_O_bonds": 0}, "structure_from_the_learned_potentials": {"cell_angstrom": [10.5, 10.5, 30.0], "elements": "O O Si O Si O O O O O Si Si O O O O O O O Si O O Si O O O O O Si O O O O Si O Si O Si O O Si O O O Si O O O Si O Si Si Si Si Si O O O O O O O O O Si Si Si Si O Si O Si Hf O O O Hf Hf O O O O O O Hf Hf O O O O O O O O O O O O O O O Hf Hf O O Hf Hf O O Hf Hf O O O Hf O O Hf Hf Hf O Hf O O O O O Hf O O Hf Hf O Hf O O O O Hf Hf O O Hf Hf O O Ag Y Y O Ag Ag Ag O O Ag Y Ag Y O O O O Y O O Y O", "tags": "000100110111100000111011001101010000010101100100101111111100111110000000112212212121222121111221222222112111122221221122112121122211211112121112111111111111111111111111", "positions_angstrom": [[3.497, 2.172, 6.456], [4.709, 10.22, 8.783], [0.591, 2.062, 8.818], [7.482, 2.593, 9.534], [2.102, 1.363, 6.466], [1.678, 7.81, 5.358], [0.756, 2.076, 10.398], [3.009, 3.426, 11.082], [9.574, 1.588, 8.474], [8.633, 0.54, 10.726], [6.92, 4.041, 9.953], [9.169, 5.451, 11.82], [5.623, 3.896, 10.897], [1.025, 2.388, 5.801], [9.637, 4.157, 6.549], [4.038, 8.484, 6.01], [7.383, 0.137, 8.425], [5.687, 0.768, 6.616], [4.565, 7.8, 11.285], [4.187, 4.499, 11.335], [9.858, 6.5, 10.76], [10.448, 8.305, 9.091], [4.527, 1.01, 9.786], [8.034, 4.731, 10.927], [1.365, 6.654, 7.739], [8.922, 6.267, 8.17], [7.832, 7.998, 9.735], [2.317, 7.828, 10.027], [2.509, 8.99, 6.116], [7.84, 7.722, 15.39], [2.26, 10.498, 5.591], [3.084, 0.964, 10.596], [4.19, 7.248, 8.387], [8.236, 1.189, 9.293], [9.948, 6.637, 5.824], [6.011, 10.142, 7.758], [7.526, 5.428, 6.129], [3.814, 7.167, 9.983], [5.747, 3.474, 6.531], [4.89, 9.726, 12.916], [4.978, 2.168, 7.071], [8.611, 6.311, 13.105], [9.169, 2.216, 12.715], [4.911, 2.234, 8.714], [9.001, 5.64, 6.678], [6.318, 7.522, 13.218], [5.216, 6.1, 6.491], [1.629, 1.094, 8.015], [10.482, 3.03, 13.204], [0.963, 3.523, 8.178], [4.82, 8.113, 12.879], [9.175, 7.284, 9.398], [5.65, 0.626, 12.618], [2.125, 2.132, 11.238], [7.424, 6.729, 14.166], [3.79, 5.598, 10.233], [4.144, 4.95, 12.849], [1.429, 2.195, 12.75], [6.573, 4.87, 8.584], [2.074, 9.091, 7.669], [7.259, 0.428, 12.983], [5.589, 0.963, 11.019], [9.855, 10.197, 12.957], [5.08, 1.664, 13.683], [8.768, 0.7, 12.341], [6.244, 4.941, 6.977], [4.938, 7.596, 7.019], [1.471, 7.997, 8.664], [6.199, 8.6, 7.291], [1.042, 6.544, 6.14], [1.518, 5.007, 5.856], [0.704, 3.779, 6.576], [9.942, 8.962, 20.534], [1.163, 2.68, 20.925], [6.418, 6.488, 22.826], [9.918, 3.966, 22.637], [6.23, 3.935, 20.458], [8.168, 5.373, 23.119], [8.164, 9.252, 24.572], [10.282, 4.874, 18.539], [6.418, 3.964, 22.635], [8.13, 4.692, 20.844], [2.918, 6.488, 22.828], [8.322, 7.775, 20.556], [4.668, 5.374, 23.118], [1.166, 0.126, 23.104], [8.171, 6.813, 24.639], [0.675, 1.092, 17.28], [9.917, 1.245, 22.818], [5.47, 9.643, 16.106], [9.656, 2.365, 19.324], [2.09, 2.931, 18.636], [4.644, 5.146, 21.028], [4.665, 9.253, 24.576], [4.668, 6.813, 24.642], [1.12, 5.242, 20.906], [6.415, 9.216, 22.623], [4.666, 3.999, 24.588], [9.918, 6.491, 22.817], [4.666, 1.558, 24.633], [9.918, 9.219, 22.621], [6.419, 7.963, 24.209], [4.694, 6.6, 18.866], [2.939, 0.196, 19.184], [2.918, 9.214, 22.622], [6.977, 8.71, 16.908], [10.021, 3.97, 20.444], [1.179, 10.409, 21.011], [4.753, 10.34, 21.002], [1.167, 5.374, 23.117], [9.918, 7.961, 24.204], [1.168, 4.0, 24.589], [1.167, 1.557, 24.635], [5.191, 3.523, 15.791], [2.918, 7.962, 24.209], [2.917, 1.24, 22.817], [8.162, 10.333, 20.934], [8.179, 1.074, 18.712], [9.918, 2.707, 24.216], [6.417, 2.706, 24.215], [6.753, 2.098, 19.763], [4.922, 0.989, 19.332], [8.166, 3.999, 24.591], [1.24, 7.94, 20.629], [2.916, 3.964, 22.633], [4.77, 7.894, 20.463], [4.657, 1.518, 17.45], [4.666, 0.124, 23.103], [1.163, 6.812, 24.639], [6.417, 1.241, 22.82], [1.122, 1.273, 19.432], [2.77, 3.948, 20.529], [8.167, 1.557, 24.637], [2.967, 9.081, 20.451], [8.475, 10.023, 16.966], [7.74, 2.091, 17.088], [1.432, 9.133, 15.944], [1.166, 9.252, 24.575], [10.456, 9.668, 17.173], [8.167, 0.127, 23.103], [6.571, 7.571, 18.53], [5.834, 4.813, 18.682], [6.651, 8.873, 20.504], [2.917, 2.706, 24.213], [6.506, 10.147, 18.81], [10.272, 8.052, 18.344], [0.853, 0.294, 14.535], [3.981, 3.625, 17.573], [4.502, 5.394, 14.876], [0.065, 3.072, 14.789], [10.441, 8.501, 11.789], [3.114, 2.695, 14.418], [7.35, 4.333, 16.713], [3.874, 7.623, 14.1], [3.089, 5.285, 18.961], [7.546, 8.714, 11.658], [6.01, 1.549, 15.761], [8.374, 6.138, 18.702], [1.248, 6.561, 18.973], [10.321, 4.452, 12.412], [2.482, 4.202, 16.078], [3.035, 8.0, 18.552], [6.718, 5.459, 14.805], [0.622, 3.326, 16.883], [9.995, 10.409, 19.095], [4.52, 6.682, 16.796], [3.522, 8.545, 16.204], [4.373, 2.762, 20.107]]}, "structure_after_r2SCAN": {"cell_angstrom": [10.5, 10.5, 30.0], "elements": "O O Si O Si O O O O O Si Si O O O O O O O Si O O Si O O O O O Si O O O O Si O Si O Si O O Si O O O Si O O O Si O Si Si Si Si Si O O O O O O O O O Si Si Si Si O Si O Si Hf O O O Hf Hf O O O O O O Hf Hf O O O O O O O O O O O O O O O Hf Hf O O Hf Hf O O Hf Hf O O O Hf O O Hf Hf Hf O Hf O O O O O Hf O O Hf Hf O Hf O O O O Hf Hf O O Hf Hf O O Ag Y Y O Ag Ag Ag O O Ag Y Ag Y O O O O Y O O Y O", "tags": "000100110111100000111011001101010000010101100100101111111100111110000000112212212121222121111221222222112111122221221122112121122211211112121112111111111111111111111111", "positions_angstrom": [[3.497, 2.172, 6.456], [4.709, 10.22, 8.783], [0.591, 2.062, 8.818], [7.468, 2.584, 9.498], [2.102, 1.363, 6.466], [1.678, 7.81, 5.358], [0.804, 2.026, 10.39], [3.066, 3.333, 11.042], [9.574, 1.588, 8.474], [8.676, 0.6, 10.739], [6.941, 4.036, 9.931], [9.326, 5.366, 11.662], [5.648, 3.929, 10.879], [1.025, 2.388, 5.801], [9.637, 4.157, 6.549], [4.038, 8.484, 6.01], [7.383, 0.137, 8.425], [5.687, 0.768, 6.616], [4.66, 7.683, 11.184], [4.178, 4.478, 11.267], [9.998, 6.413, 10.619], [10.448, 8.305, 9.091], [4.564, 1.002, 9.774], [8.1, 4.689, 10.869], [1.365, 6.654, 7.739], [8.922, 6.267, 8.17], [7.852, 7.924, 9.793], [2.324, 7.823, 10.028], [2.509, 8.99, 6.116], [8.155, 7.71, 15.109], [2.26, 10.498, 5.591], [3.144, 0.877, 10.615], [4.19, 7.248, 8.387], [8.236, 1.189, 9.293], [9.948, 6.637, 5.824], [6.011, 10.142, 7.758], [7.526, 5.428, 6.129], [3.796, 7.106, 9.948], [5.747, 3.474, 6.531], [5.096, 9.625, 12.745], [4.978, 2.168, 7.071], [8.876, 6.263, 12.947], [9.28, 2.172, 12.838], [4.911, 2.234, 8.714], [9.001, 5.64, 6.678], [6.501, 7.399, 13.035], [5.216, 6.1, 6.491], [1.629, 1.094, 8.015], [10.613, 3.038, 13.15], [0.963, 3.523, 8.178], [5.009, 8.017, 12.736], [9.207, 7.264, 9.39], [5.749, 0.575, 12.523], [2.182, 2.052, 11.21], [7.669, 6.674, 13.967], [3.691, 5.534, 10.156], [4.125, 4.954, 12.765], [1.499, 2.082, 12.727], [6.573, 4.87, 8.584], [2.074, 9.091, 7.669], [7.344, 0.482, 12.998], [5.688, 0.968, 10.949], [9.926, 10.126, 12.905], [5.088, 1.564, 13.569], [8.871, 0.69, 12.353], [6.244, 4.941, 6.977], [4.938, 7.596, 7.019], [1.471, 7.997, 8.664], [6.199, 8.6, 7.291], [1.042, 6.544, 6.14], [1.518, 5.007, 5.856], [0.704, 3.779, 6.576], [10.422, 8.95, 20.207], [1.615, 2.652, 20.631], [6.892, 6.449, 22.507], [10.392, 3.926, 22.317], [6.708, 3.929, 20.14], [8.642, 5.334, 22.799], [8.638, 9.213, 24.253], [10.752, 4.912, 18.263], [6.892, 3.925, 22.315], [8.603, 4.688, 20.531], [3.392, 6.448, 22.508], [8.814, 7.762, 20.245], [5.141, 5.335, 22.799], [1.64, 0.086, 22.785], [8.645, 6.774, 24.319], [1.136, 1.11, 16.981], [10.391, 1.206, 22.499], [5.892, 9.671, 15.828], [10.129, 2.401, 18.952], [2.542, 2.94, 18.375], [5.116, 5.118, 20.72], [5.139, 9.214, 24.257], [5.142, 6.773, 24.322], [1.596, 5.221, 20.59], [6.889, 9.177, 22.303], [5.14, 3.96, 24.268], [10.392, 6.451, 22.497], [5.139, 1.518, 24.314], [10.392, 9.18, 22.301], [6.892, 7.924, 23.889], [5.175, 6.595, 18.562], [3.408, 0.2, 18.886], [3.392, 9.175, 22.303], [7.383, 8.73, 16.635], [10.487, 3.959, 20.139], [1.639, 10.382, 20.691], [5.22, 10.321, 20.691], [1.64, 5.334, 22.798], [10.392, 7.922, 23.884], [1.642, 3.96, 24.27], [1.641, 1.518, 24.316], [5.569, 3.489, 15.53], [3.392, 7.923, 23.89], [3.39, 1.201, 22.497], [8.631, 10.314, 20.616], [8.643, 1.08, 18.397], [10.391, 2.667, 23.897], [6.891, 2.667, 23.895], [7.233, 2.085, 19.468], [5.416, 0.975, 19.046], [8.64, 3.96, 24.271], [1.714, 7.918, 20.327], [3.39, 3.924, 22.314], [5.241, 7.888, 20.149], [5.104, 1.472, 17.179], [5.14, 0.085, 22.783], [1.636, 6.773, 24.319], [6.891, 1.201, 22.501], [1.592, 1.26, 19.129], [3.234, 3.935, 20.222], [8.641, 1.518, 24.317], [3.433, 9.072, 20.138], [8.918, 10.003, 16.64], [8.146, 2.059, 16.783], [1.848, 9.157, 15.599], [1.64, 9.213, 24.256], [10.889, 9.705, 16.845], [8.641, 0.088, 22.784], [7.057, 7.568, 18.261], [6.304, 4.807, 18.373], [7.14, 8.843, 20.196], [3.391, 2.667, 23.893], [6.983, 10.129, 18.503], [10.789, 8.09, 18.025], [1.448, 0.106, 14.033], [4.443, 3.57, 17.337], [4.763, 5.377, 14.724], [0.267, 3.357, 14.683], [10.62, 8.413, 11.781], [3.29, 2.651, 14.352], [7.826, 4.276, 16.373], [4.08, 7.577, 13.972], [3.572, 5.291, 18.667], [7.78, 8.795, 11.671], [6.399, 1.533, 15.451], [8.857, 6.154, 18.284], [1.73, 6.562, 18.665], [10.478, 4.328, 12.161], [2.904, 4.279, 15.895], [3.491, 8.016, 18.26], [7.002, 5.398, 14.612], [1.022, 3.372, 16.696], [10.447, 10.422, 18.783], [5.008, 6.774, 16.528], [3.943, 8.621, 15.984], [4.849, 2.768, 19.759]]}, "run_times": ["melt and quench of 2 cells with the learned potential PET-MAD, 64 runs (168 atoms): 2,908 to 5,626 s each on 4 vCPUs (AMD EPYC, Intel Xeon).", "r²SCAN relaxation, 120 runs (168 atoms): 112 to 866 s each on 16 vCPUs (AMD EPYC, Intel Xeon).", "HSE06 single point, 4 runs (168 atoms): 666 to 1,757 s each on 16 vCPUs (AMD EPYC, Intel Xeon)."]}